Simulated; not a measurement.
{"formula": "TiMnFeSb", "space_group": "F-43m", "property": "magnetic ordering temperature, exchange couplings and magnons", "method": {"name": "r²SCAN linear response, with a classical Monte Carlo", "program": "The DFT code and UppASD 6.0.2"}, "notes": ["The spins are turned slightly, with all the electrons free to relax, and the energy is mapped on E = −Σ J e·e over pairs of unit vectors, so a positive J favours parallel spins.", "The Curie–Weiss temperature is much rougher than an ordering temperature, and can have the wrong sign where couplings compete.", "A coupling's neighbours are the number of such pairs that an atom of its first site has, on average.", "The values leave out spin–orbit coupling.", "The remaining notes are on the crystal's structure and ground state.", "r²SCAN puts the magnetic metals Cr, Fe and Co too low in energy beside many of their compounds, so one that has been made can seem unstable, most of all where that element is among its competing phases.", "r²SCAN can give a metal moments that are too large, or that the real one lacks, and can choose the wrong order."], "caution": "Some of these results are doubtful; see the notes after them.", "structure": {"cell": {"a": 6.253}, "sites": [["Ti", "4a", 0, 0, 0], ["Mn", "4c", 0.25, 0.25, 0.25], ["Fe", "4d", 0.75, 0.75, 0.75], ["Sb", "4b", 0.5, 0.5, 0.5]], "relaxed_in": "r²SCAN", "starting_structure": "a calculated one from the Open Quantum Materials Database"}, "values": {"curie_temperature_K": 963, "mean_field_temperature_K": 1530, "curie_weiss_temperature_K": 1250, "model_keeps_the_order": true, "magnon_bandwidth_meV": 1160, "spin_wave_stiffness_meV_Å2": 552, "exchange_stiffness_pJ_per_m": 16, "mean_spins_with_what_they_induce_μB": {"Mn": 2.56, "Fe": 1.76}, "chief_couplings": [{"pair": "Mn–Fe", "distance_Å": 3.13, "neighbours": 6, "J_meV": 90.4}, {"pair": "Mn–Fe", "distance_Å": 5.42, "neighbours": 8, "J_meV": 10.6}, {"pair": "Mn–Fe", "distance_Å": 9.38, "neighbours": 12, "J_meV": -1.5}, {"pair": "Mn–Fe", "distance_Å": 9.38, "neighbours": 6, "J_meV": 1.4}, {"pair": "Mn–Fe", "distance_Å": 9.38, "neighbours": 12, "J_meV": 0.4}, {"pair": "Mn–Mn", "distance_Å": 4.42, "neighbours": 12, "J_meV": -27.5}, {"pair": "Mn–Mn", "distance_Å": 6.25, "neighbours": 6, "J_meV": 6.2}, {"pair": "Fe–Fe", "distance_Å": 4.42, "neighbours": 12, "J_meV": -9.3}]}, "ground_state": {"method": "r²SCAN", "program": "dft", "energy_above_hull_meV_per_atom": 170, "magnetic_order": "ferrimagnetic"}, "notes_on_the_results": {"notes": ["In this calculation it is a metal. The moment on Ti (1.14 μB) counts as induced, and not as a spin. Induced moments are by Hirshfeld's partitioning.", "All of one atom's couplings add up to: Mn +317, Fe +465 meV. The model fades them out between 12 and 24 Å, and each sum is of the faded ones, though the chief couplings are given whole.", "In the model this order is stable against every small turn, so no spiral, canting or other order lies lower.", "Couplings that oppose this order cancel 45% of those that favour it. The Monte Carlo's figure is sensitive to errors in that share.", "The magnons are from linear spin-wave theory without anisotropy. The higher magnons would be broadened by the electrons' spin flips.", "The response is on a k-mesh of 1,331 points, with a smearing of 0.1 eV.", "A metal's distant couplings converge slowly. In our test on 142 metals of up to 16 atoms, by the force theorem, a k-mesh 1.5 times as fine, with the couplings faded out by 36 Å, changed the mean-field temperature by a median 1%. It changed those stiffnesses and magnon speeds that we would give as values by a median 3%, and one in ten by over 14%, and it reversed the order's stability against small turns in 9 of the metals."]}, "run_times": {"this_property": ["r²SCAN single point (4 atoms, 6×6×6 k-mesh, spin-polarised, light settings): 5 s on 4 vCPUs (AMD EPYC).", "r²SCAN single point with exchange couplings (4 atoms, 11×11×11 k-mesh, spin-polarised): 4.0 min on 8 vCPUs (Intel Xeon).", "UppASD, classical Heisenberg Monte Carlo temperature scan with the model's ground state and spin waves (2 spins and 1,862 couplings per cell, supercells of some thousands of spins): 7.9 min on 4 vCPUs (AMD EPYC).", "Together these used 64 vCPU-minutes."]}}